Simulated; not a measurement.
{"formula": "Ag4P2S7", "space_group": "C2/c", "property": "point defect", "of": {"defect": "Sr on Ag's site", "site": ["Ag", "8f", 0.0394, 0.2153, 0.0538]}, "method": {"name": "HSE06 supercell at one k-point, with the atoms held where r²SCAN left them after a search in PBEsol, and corrected for its size", "program": "VASP 6.6.1, with our DFT code for the band gap and the permittivities, and pydefect 0.10.1 for the correction"}, "notes": ["This Sr has its usual valence at a charge of +1, so at −1 the last electrons may be trapped on the host's atoms beside it. Only the nearest neighbours are listed, so longer bonds may be left out.", "The remaining notes are on the crystal's structure and ground state.", "r²SCAN puts Cu's and Ag's filled d levels too high, so such a compound's gap is typically 0.6 to 1.1 eV too narrow, and can close."], "caution": "Some of these results are doubtful; see the notes after them.", "values": {"host_band_gap_eV": 2.9, "stable_charges": [1, -1], "transition_levels": [{"charges": "+1/-1", "above_valence_band_eV": 1.7, "below_conduction_band_eV": 1.2}]}, "structure": {"cell": {"a": 10.881, "b": 6.547, "c": 16.333, "beta": 106.73}, "sites": [["Ag", "8f", 0.0394, 0.2153, 0.0538], ["Ag", "8f", 0.2421, 0.2084, 0.662], ["P", "8f", 0.1088, 0.1779, 0.8567], ["S", "4e", 0, -0.0024, 0.25], ["S", "8f", 0.0047, 0.3654, 0.5993], ["S", "8f", 0.1731, 0.064, 0.4359], ["S", "8f", 0.2439, 0.1786, 0.1766]], "relaxed_in": "r²SCAN", "starting_structure": "a measured one from the Crystallography Open Database"}, "ground_state": {"method": "r²SCAN", "program": "our DFT code", "energy_above_hull_meV_per_atom": 0, "magnetic_order": "none"}, "notes_on_the_results": {"notes": ["Charges from +1 to −1 were calculated, in a supercell of 78 atoms whose images lie 10.9 Å apart. There, at one mean-value k-point, away from Γ, VASP relaxed 13 defect structures with PBEsol, and then, with r²SCAN, the best at each charge that the defect held. A relaxation stops, often at its first step in the second functional, once it is predicted to gain under 4 meV more in the first or 8 meV in the second, and that gain is counted. One that runs out of steps may have up to 50 meV left. The size correction (after Kumagai and Oba) uses a static permittivity of 8.6 to 11.7 by axis. Of two sites it is on the one that is lowest at a charge of +1, by 0.04 eV in PBEsol. Its other charges were started only there, and on another site its levels may differ.", "VASP then ran HSE06 on three of the defect's structures and on the perfect cell, with the atoms held. Those are the states that were stable in r²SCAN or might become so, and the hybrid hasn't tested any other charge. The valence-band top is the perfect cell's highest level, moved by r²SCAN's step from its k-point to the true top, and the gap of 2.9 eV is HSE06's by our DFT code.", "As the Fermi level rises through the gap, the defect's charge goes from +1 to −1. (+1/−1) lies 1.70 eV above the valence-band top and 1.20 eV below the conduction-band bottom. It takes more than one electron at once (negative U), and there the charge 0 lies 0.29 eV higher.", "Counting from the valence-band top, the study from r²SCAN's energies, in the same gap, has (+1/−1) at 1.66 eV.", "At a charge of +1, it has 6 S at 2.89 to 3.49 Å, where Ag had 5 S at 2.54 to 3.28 Å. At a charge of −1, it has 7 S at 2.96 to 3.59 Å, 1 P at 3.27 Å and 1 Ag at 3.58 Å, where Ag had 5 S at 2.54 to 3.28 Å and 1 Ag at 3.30 Å, and 2 S atoms have moved 0.9 to 1.0 Å off their sites.", "HSE06 often makes so wide a gap too narrow, by a few tenths of an eV or, in the widest, by over 2 eV, so levels may lie further from one edge or both than is given, and one just inside the true gap may be missed."], "on_the_method": {"known_error": "Twenty donors' levels were 0.13 eV from measured ones on average, but the eight deeper than 0.1 eV were 0.3 off and the worst 1.2."}}, "run_times": {"this_property": ["Our DFT code, r²SCAN single point (26 atoms, 15 k-points): 15 s on 4 vCPUs (AMD EPYC).", "Our DFT code, HSE06 single point with band energies (26 atoms, 15 k-points, bands at 2 k-points): 4.5 min on 16 vCPUs (AMD EPYC).", "Our DFT code, r²SCAN single point with band energies (26 atoms, 36 k-points, bands at 4 k-points): 11 s on 16 vCPUs (AMD EPYC).", "Our DFT code, r²SCAN DFPT Γ-point phonons, permittivity and Born charges with their ground state (26 atoms, 32 k-points, further k-points of its own for the field's response): 2.5 min on 16 vCPUs (AMD EPYC).", "pydefect, finite-size charge corrections, 14 runs: 2 to 3 s each on 4 vCPUs, summing to 34 s.", "Its runs, timed or not, include those on the perfect crystal, and the semilocal search for the defect's structures."]}}